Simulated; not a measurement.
{"formula": "Pd2In", "space_group": "Pnma", "property": "vacancy", "of": {"defect": "Pd vacancy", "site": ["Pd", "4c", 0.1578, 0.25, 0.572], "charge": 0}, "method": {"name": "r²SCAN supercell, relaxed in a fixed cell", "program": "dft", "known_error": "In 25 pure metals the vacancy's energy was 0.3 eV from the measured one on average and up to 1.1 eV off; no alloy or metallic compound was checked, and of magnetic compounds only two oxides, whose O vacancies were 0.3 and 0.9 eV too high."}, "notes": ["It is in a supercell of 48 atoms that repeats every 10.0 Å.", "In the compound the chemical potential of Pd is at most its element's, and wherever it is lower, the vacancy costs less by as much.", "An element's sites are numbered in the order in which the structure lists them."], "values": {"formation_energy_with_its_atom_put_in_its_element_eV": 1.01, "the_same_with_no_atom_moved_eV": 1.19, "element_as": "fcc Pd (space group Fm-3m, ferromagnetic in r²SCAN, unlike the real metal; the moments lower it by about 10 meV per atom)", "change_of_net_moment_muB": 0.0}, "structure": {"cell": {"a": 5.654, "b": 4.234, "c": 8.278}, "sites": [["Pd", "4c", 0.0677, 0.25, 0.2301], ["Pd", "4c", 0.1578, 0.25, 0.572], ["In", "4c", 0.1772, 0.25, 0.9]], "relaxed_in": "r²SCAN", "starting_structure": "a calculated one from the Materials Project"}, "ground_state": {"method": "r²SCAN", "program": "dft", "energy_above_hull_meV_per_atom": 0, "magnetic_order": "none"}, "notes_on_the_results": {"notes": ["Of the sites that DFT relaxed, the cheapest is Pd2.", "Relaxing moves the nearest atoms: 5 In by between 0.23 Å inwards and 0.04 Å outwards; 7 Pd by between 0.07 Å inwards and 0.07 Å outwards.", "A learned potential (PET-OMat) gave DFT its first guesses, and found no other low minimum by pushing the atoms around this vacancy. Also relaxed: Pd1, 0.23 eV higher (its largest move is In's 0.12 Å). That comparison is only on the relaxation's coarser k-points."]}, "run_times": {"this_property": ["The learned potential PET-OMat, relaxations of a supercell with a vacancy (47 atoms, 2 defect positions): 25 s on 16 vCPUs (AMD EPYC).", "r²SCAN relaxation in a fixed cell, 3 runs (3×3×3 k-mesh): from 48 s (47 atoms, 3 steps) to 78 s (48 atoms, 4 steps) on 16 vCPUs (AMD EPYC), summing to 2.9 min.", "r²SCAN single point, 8 runs: from 17 s (12 atoms, 768 k-points) to 3.2 min (47 atoms, 192 k-points) on 16 vCPUs, summing to 10 min.", "r²SCAN single point (12 atoms, 108 k-points): 13 s on 4 vCPUs (AMD EPYC).", "Together these used 3.6 vCPU-hours.", "Its runs, timed or not, include those on the perfect crystal, but not any shared ones behind its element's energy."]}}